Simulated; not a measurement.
{"formula": "AgGa3", "space_group": "Pmm2", "property": "electric field gradients and quadrupole couplings", "method": {"name": "r²SCAN", "program": "dft", "known_error": "In our tests on 74 crystals, 83 quadrupole couplings of various elements lay typically 10% from the measured ones, and within 25% four times in five, though small ones can be far off."}, "notes": ["The gradients are for atoms at rest. Vzz is the tensor's principal value of largest size. A coupling is the size of eQVzz/h, for the isotope's tabulated quadrupole moment Q (Stone, IAEA, INDC(NDS)-0833, 2021). A site's number counts its element's sites in the structure's order."], "caution": "Some of these results are doubtful; see the notes after them.", "values": {"sites": {"Ag": {"Vzz_1e21_V_per_m2": 2.6, "asymmetry": 0.77}, "Ga1": {"Vzz_1e21_V_per_m2": -3.66, "asymmetry": 0.31, "Vzz_axis": "along c", "isotope": "69Ga", "quadrupole_coupling_size_MHz": 15.1, "highest_NQR_line_MHz": 7.68}, "Ga2": {"Vzz_1e21_V_per_m2": -3.49, "asymmetry": 0.18, "Vzz_axis": "along c", "isotope": "69Ga", "quadrupole_coupling_size_MHz": 14.4, "highest_NQR_line_MHz": 7.25}, "Ga3": {"Vzz_1e21_V_per_m2": -3.37, "asymmetry": 0.14, "Vzz_axis": "along c", "isotope": "69Ga", "quadrupole_coupling_size_MHz": 13.9, "highest_NQR_line_MHz": 6.99}}}, "structure": {"cell": {"a": 2.914, "b": 2.964, "c": 8.279}, "sites": [["Ag", "1a", 0, 0, 0], ["Ga", "1b", 0, 0.5, 0.2733], ["Ga", "1c", 0.5, 0, 0.5043], ["Ga", "1d", 0.5, 0.5, 0.7741]], "relaxed_in": "r²SCAN", "starting_structure": "a calculated one from the Alexandria database"}, "ground_state": {"method": "r²SCAN", "program": "dft", "energy_above_hull_meV_per_atom": 79, "magnetic_order": "none"}, "notes_on_the_results": {"notes": ["By Löwdin's projections, Ga1's p orbital along the axis of Vzz holds 0.77 electrons, and the two across it 0.61 each on average; Ga2's p orbital along the axis of Vzz holds 0.66 electrons, and the two across it 0.59 each on average; Ga3's p orbital along the axis of Vzz holds 0.81 electrons, and the two across it 0.67 each on average. These counts move charge from anions to cations, so they compare only between sites with like neighbours, and to about 0.03 electron. In our tests an imbalance of under 0.2 electron followed the gradient poorly.", "At Ag, a coarser mesh of k-points may change the gradient by up to a quarter, or by 0.04 × 10²¹ V/m² where it is small."]}, "run_times": {"this_property": ["r²SCAN single point with electric field gradients, 2 runs (4 atoms): 20 s (5,320 k-points) and 38 s (14,000 k-points) on 16 vCPUs (AMD EPYC).", "r²SCAN single point (4 atoms, 2,860 k-points): 38 s on 4 vCPUs (AMD EPYC).", "Together these used 18 vCPU-minutes."]}}